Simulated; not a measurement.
{"formula": "ScHfN2", "space_group": "P6_3/mmc", "property": "optical response and colour of a metal", "method": {"name": "r²SCAN", "program": "dft", "known_error": "In our tests on 21 metals, its reflectance near 633 nm missed the measured one by 4 percentage points in the median, but by 19 to 28 in copper, TiN and AuAl₂, and in an earlier test by 38 in VN."}, "notes": ["The spectrum is that of independent particles, without local fields or spin–orbit coupling. The free electrons' damping isn't calculated, but taken as 0.1 eV. The transitions between bands are smeared by 0.1 eV, and their lifetimes, which would smooth peaks and dips, are left out.", "A reflectance is a flat surface's at normal incidence, and the colour is that of its mirror reflection in daylight. They and ε are means over polarisations. The film is free-standing and has that mean ε, and the sunlight is AM1.5G. The sphere is far smaller than the wavelength, and a value for a range is a mean over photon energy. The dip is the lowest clear local minimum from 390 to 750 nm, and its place is only rough.", "The lowest plasmon is taken as the first energy at which ε₁ rises through zero with an ε₂ under 2, or under 5 if that zero is sharp. The strongest peak of energy loss can lie far higher."], "structure": {"cell": {"a": 3.174, "c": 10.605}, "sites": [["Sc", "2c", "1/3", "2/3", 0.25], ["Hf", "2a", 0, 0, 0], ["N", "4f", "1/3", "2/3", 0.6184]], "relaxed_in": "r²SCAN", "starting_structure": "a calculated one from the Alexandria database"}, "values": {"unscreened_plasma_energy_of_free_electrons_eV": 4.97, "least_unscreened_plasma_energy_over_polarisations_eV": 4.2, "polarisation_of_plasmon_and_onset": "along c", "lowest_plasmon_eV": 2.33, "interband_onset_eV": 1.32, "width_of_clear_window_above_plasmon_eV": 0.0, "reflectance_percent": {"450 nm": 17, "550 nm": 30, "633 nm": 45, "650 nm": 47}, "permittivity_at_633_nm": {"ε1": -1.5, "ε2": 6.3}, "dip_in_reflectance": {"wavelength_nm": 420, "reflectance_percent": 16}, "interband_ε2": {"0.5 eV": 13, "0.75 eV": 7.1, "1 eV": 4.9, "1.25 eV": 6.3, "1.5 eV": 11, "2 eV": 5.7, "3 eV": 2.6, "5 eV": 6.9}, "plasmonic_quality_−ε1/ε2_at_633_nm": 0.25, "colour_CIELAB": {"L*": 63, "a*": 10, "b*": 25, "C*": 27}, "sunlight_absorbed_by_an_opaque_piece_percent": 51, "daylight_through_a_10_nm_film_percent": 61, "width_of_hyperbolic_range_eV": 0.0, "absorption_of_a_small_sphere_in_water_um2_per_um3": {"400 to 700 nm": 26, "700 to 1350 nm": 12}, "mean_interband_ε2_from_800_to_2500_nm": 7.6}, "ground_state": {"method": "r²SCAN", "program": "dft", "energy_above_hull_meV_per_atom": 81, "magnetic_order": "none"}, "notes_on_the_results": {"notes": ["The free electrons' plasma energy is 4.97 eV (4.2 across c and 6.2 along c). The plasmon is given for light polarised along c, where the crystal conducts best. With the transitions between bands, the lowest plasmon lies at 2.33 eV, where that polarisation's ε₁ rises through zero and ε₂, with the free electrons' part, is 1.8. By axis, the lowest plasmons are: none under 8 eV (a zero at 1.18 eV is too damped) across c and 2.33 eV along c.", "Up to 8 eV, the mean ε₂ of the transitions between bands has local peaks of 11 at 1.5 eV and 7.9 at 7.4 eV. For light polarised along c, the ε₂ of the transitions between bands first reaches 1 at 1.32 eV. It is over 1 at the plasmon, so no clear window, in which it would stay under 1, opens there.", "At 633 nm, by axis, ε is −0.76 + 7.9i across c and −3.1 + 2.9i along c. Depending on the polarisation, it reflects 41% across c and 55% along c, a contrast of 14 points.", "Between 0.5 and 5 eV, a small sphere of it in water absorbs with its most prominent peak at 2.01 eV, where its cross-section for each volume is 40 μm² per μm³ and ε is −2.6 + 2.7i for the polarisation that absorbs most. The sphere's plasmon needs ε₁ near −3.5 and a small ε₂.", "From 1.18 eV to 1.46 eV, ε₁ is negative for one polarisation and positive for another, and that is the widest of several such stretches. But to count as hyperbolic it has to be larger in size than ε₂ in both, and no such range is 0.05 eV wide. Within that stretch it comes nearest at 1.28 eV, where ε is 3.6 + 11i across c and −14 + 2.5i along c.", "The remaining notes are on the crystal's structure and ground state.", "The crystal lies 81 meV per atom above another structure of this formula, one from Alexandria in space group R-3m."]}, "run_times": {"this_property": ["r²SCAN single point with independent-particle optics (8 atoms, 784 k-points, 99 bands, k·p interpolation between the k-points): 57 s on 4 vCPUs (AMD EPYC)."]}}